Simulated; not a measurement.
{"formula": "LaRuAl3", "space_group": "P6_3/mmc", "property": "relaxed structure and formation energy", "method": {"name": "r²SCAN", "program": "dft", "known_error": "On alloys and other crystals with few anions or none in our tests, it missed measured formation enthalpies by 0.05 eV per atom and volumes by 1.5% on average. Its competing phases and elements may have used any of our builds. Put on one zero, their energies agreed within 0.13 meV per atom in nine of ten, but about one magnetic run in fifty ended in another state."}, "notes": ["A learned potential took the relaxation's first steps, and DFT finished it. No distortion of lower symmetry was looked for, except any that an order of spins or orbitals brings, so the crystal may be unstable against one.", "The hull is built from a list of measured and predicted phases of these elements, in the same method. Most of those were relaxed by a learned potential and then loosely by DFT, which in a few left the potential's cell as it was.", "In our tests the cohesive energies of 22 transition metals missed by 0.4 eV per atom on average, and a compound carries its elements' errors in proportion.", "The states at the Fermi level are averaged over about 0.1 eV.", "A label such as La1 counts that element's sites, in the structure's order.", "The formation energy is relative to double hcp La, hcp Ru and fcc Al.", "Our list of phases has no other structure of this formula, so none was compared."], "values": {"formation_energy_eV_per_atom": -0.572, "energy_above_hull_meV_per_atom": 76, "cohesive_energy_eV_per_atom": 4.77, "band_gap_eV": 0.0, "states_at_fermi_level_per_eV_per_atom": 0.22, "unenhanced_sommerfeld_coefficient_mJ_per_K2_per_mol_of_atoms": 0.51, "density_g_per_cm3": 5.23, "volume_Å3_per_atom": 20.39, "magnetic_order": "none", "dimensions_of_bonding": 3, "is_polar": false, "nearest_neighbours_Å": {"Ru–Al": 2.33, "La–Al": 3.24}, "neighbours": {"La1": "12 Al (6 at 3.24 and 6 at 3.25 Å) [cuboctahedron]", "La2": "12 Al (6 at 3.26 and 6 at 3.36 Å) [anticuboctahedron]", "Ru": "6 Al (3 at 2.33 and 3 at 2.53 Å) and 1 Ru at 2.82 Å", "Al1": "2 Ru at 2.33 Å (180° apart), 4 La (2 at 3.25 and 2 at 3.36 Å) and 4 Al at 3.25 Å", "Al2": "2 Ru at 2.53 Å (68° apart), 2 Al at 2.85 Å and 4 La (2 at 3.24 and 2 at 3.26 Å)"}, "shortest_distances_of_other_pairs_Å": {"La–Ru": 4.0}, "lowest_mixture_of_other_formulas": [{"formula": "RuAl2", "space_group": "Fddd", "share_of_atoms": 0.6, "formation_energy_eV_per_atom": -0.769, "structure_is_from": "the Materials Project"}, {"formula": "LaAl", "space_group": "Cmcm", "share_of_atoms": 0.4, "formation_energy_eV_per_atom": -0.466, "structure_is_from": "the Materials Project"}], "energy_above_that_mixture_meV_per_atom": 76}, "structure": {"cell": {"a": 6.494, "c": 11.167}, "sites": [["La", "2a", 0, 0, 0], ["La", "2c", "1/3", "2/3", 0.25], ["Ru", "4f", "1/3", "2/3", 0.6236], ["Al", "6g", 0.5, 0, 0], ["Al", "6h", 0.8536, 0.7072, 0.25]], "relaxed_in": "r²SCAN", "before_relaxation": {"source": "a calculated one from the Alexandria database", "space_group": "P6_3/mmc", "cell": {"a": 6.502, "c": 11.219}, "sites": [["La", "2a", 0, 0, 0], ["La", "2c", "1/3", "2/3", 0.25], ["Ru", "4f", "1/3", "2/3", 0.6247], ["Al", "6g", 0.5, 0, 0], ["Al", "6h", 0.8552, 0.7104, 0.25]]}}, "notes_on_the_results": {"notes": ["No lower state came from starting with parallel or opposed spins.", "It has no gap, as the valence and conduction bands overlap, by at least 0.40 eV."]}, "run_times": {"relaxation_and_ground_state": ["The learned potential PET-MAD, first guess at the structure, which DFT may not use (20 atoms): 14 s on 4 vCPUs (Intel Xeon).", "r²SCAN single point, 2 runs (20 atoms): 11 s (144 k-points, light settings) and 26 s (32 k-points, spin-polarised) on 4 vCPUs (AMD EPYC).", "r²SCAN single point, 8 runs: from 7 s (20 atoms, 144 k-points, spin-polarised, light settings) to 35 s (40 atoms, 72 k-points, spin-polarised, light settings) on 16 vCPUs, summing to 2.3 min.", "r²SCAN relaxation (20 atoms, 144 k-points, 5 steps): 8 s on 16 vCPUs (AMD EPYC).", "r²SCAN single point with band energies, 4 runs (20 atoms, 144 k-points): from 8 s (bands at 64 k-points) to 13 s (bands at 169 k-points) on 16 vCPUs (AMD EPYC), summing to 40 s.", "Together these used 53 vCPU-minutes."]}}